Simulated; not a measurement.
{"formula": "C10H10BiBr5N2", "space_group": "P-1", "property": "band gap", "method": {"name": "HSE06, without phonons or spin–orbit coupling, but for the values that name the coupling", "program": "dft", "known_error": ""}, "notes": ["The change that spin–orbit coupling makes to the gap is from HSE06 made self-consistent with it.", "Coordinates of k are in the reciprocal axes of the conventional cell."], "structure": {"cell": {"a": 8.44, "b": 10.18, "c": 11.13, "alpha": 113.22, "beta": 101.46, "gamma": 99.74}, "sites": [["N", "2i", 0.1501, 0.2307, 0.4442], ["N", "2i", 0.2698, 0.3633, 0.1288], ["H", "2i", 0.0537, 0.954, 0.6339], ["H", "2i", 0.0831, 0.691, 0.7894], ["H", "2i", 0.0759, 0.1744, 0.0631], ["H", "2i", 0.2131, 0.8188, 0.4876], ["H", "2i", 0.2117, 0.5725, 0.6812], ["H", "2i", 0.2149, 0.1705, 0.3842], ["H", "2i", 0.3229, 0.7086, 0.355], ["H", "2i", 0.3349, 0.3042, 0.0686], ["H", "2i", 0.35, 0.4184, 0.5259], ["H", "2i", 0.4607, 0.5553, 0.1986], ["Bi", "2i", 0.4336, 0.9346, 0.1565], ["C", "2i", 0.0036, 0.8377, 0.562], ["C", "2i", 0.0159, 0.6089, 0.3883], ["C", "2i", 0.0365, 0.3703, 0.2137], ["C", "2i", 0.0894, 0.7593, 0.4789], ["C", "2i", 0.1052, 0.523, 0.2978], ["C", "2i", 0.1216, 0.2923, 0.1299], ["C", "2i", 0.1449, 0.4575, 0.6138], ["C", "2i", 0.2257, 0.3745, 0.5291], ["C", "2i", 0.261, 0.5916, 0.2936], ["C", "2i", 0.3411, 0.5089, 0.2075], ["Br", "2i", 0.1331, 0.8756, 0.216], ["Br", "2i", 0.2565, 0.9943, 0.9241], ["Br", "2i", 0.3688, 0.6368, 0.965], ["Br", "2i", 0.3781, 0.1217, 0.6468], ["Br", "2i", 0.5021, 0.2474, 0.3434]], "relaxed_in": "r²SCAN+rVV10", "starting_structure": "a measured one from the Crystallography Open Database"}, "values": {"band_gap_eV": 2.26, "gap_type": "indirect, but nearly direct", "valence_top_at": "zone-boundary point k = (0.5, −0.5, 0)", "conduction_bottom_at": "zone-boundary point k = (0.5, −0.5, 0.5)", "least_direct_gap_eV": 2.28, "least_direct_gap_at": "zone-boundary point k = (0.5, −0.5, 0.5)", "band_gap_with_spin_orbit_eV": 2.15, "least_direct_gap_with_spin_orbit_eV": 2.17}, "ground_state": {"method": "r²SCAN+rVV10", "program": "dft", "energy_above_hull_meV_per_atom": 162, "band_gap_eV": 1.66, "band_gap_with_spin_orbit_eV": 1.57, "magnetic_order": "none"}, "run_times": {"this_property": ["HSE06 single point with band energies, 2 runs (56 atoms): 17 s (8 k-points, bands at 1 k-point) and 29 s (12 k-points, bands at 6 k-points) on 32 vCPUs (AMD EPYC).", "HSE06+SOC single point with band energies (56 atoms, 8 k-points, bands at 1 k-point): 1.7 min on 32 vCPUs (AMD EPYC).", "Together these used 78 vCPU-minutes."]}}